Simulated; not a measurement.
{"formula": "Cs2NaIrH6", "space_group": "P-3m1", "property": "refractive index and optical absorption", "method": {"name": "r²SCAN with spin–orbit coupling, by independent particles, with the shift that would give HSE06's gap without the coupling, and without excitons, local fields or phonons", "program": "our DFT code", "known_error": "In our tests it missed 15 measured gaps of compounds of Tl, Pb or Bi by 0.4 eV on average, mostly too low, and eight refractive indices were 4% too high."}, "notes": ["Each transition is smeared by 0.1 eV, which limits how well an onset is placed.", "If this gap lies between the filled and the empty d levels of Ir, excitations within that shell can absorb light far below it.", "The onsets share the error of HSE06's gap. In our tests on nine compounds of Pd, Pt or Ir without moments, none an oxide, fluoride or chloride, HSE06 missed the measured gap by 0.3 eV on average, either way.", "The remaining notes are on the crystal's structure and ground state.", "The gap in r²SCAN is typically 20 to 30% too narrow, by our tests.", "With spin–orbit coupling a gap in r²SCAN is usually too narrow, so it needn't be nearer the real one than the gap without."], "structure": {"cell": {"a": 6.338, "c": 5.601}, "sites": [["Cs", "2d", "1/3", "2/3", 0.2954], ["Na", "1a", 0, 0, 0], ["Ir", "1b", 0, 0, 0.5], ["H", "6i", 0.1269, 0.8731, 0.6694]], "relaxed_in": "r²SCAN", "starting_structure": "a guess, made by putting other elements into another crystal's structure, and relaxing or resizing it with learned potentials"}, "values": {"refractive_index_at_long_wavelengths": 1.74, "electronic_permittivity": 3.03, "refractive_index_at_589_nm": 1.78, "refractive_index_at_589_nm_by_polarisation": {"across c": 1.79, "along c": 1.77}, "birefringence_at_long_wavelengths": 0.014, "birefringence_at_589_nm": 0.015, "abbe_number": 25, "onset_of_direct_absorption_at_1_per_μm_eV": 4.06, "onset_above_band_gap_eV": 0.53, "onset_of_direct_absorption_at_10_per_μm_eV": 5.18, "direct_absorption_at_589_nm_per_μm": 0, "efficiency_of_an_ideal_solar_cell_0.5_μm_thick_by_direct_absorption_percent": 0.0}, "ground_state": {"method": "r²SCAN", "program": "our DFT code", "energy_above_hull_meV_per_atom": 0, "magnetic_order": "none"}, "repeats": [{"of": "an absorption spectrum with spin–orbit coupling", "report": ["Optical spectrum by independent particles, in VASP with r²SCAN and spin–orbit coupling, on the structure that r²SCAN relaxed in our DFT code, without excitons, local fields or phonons. It takes from our DFT code what the highest bands add to ε₁. Our own scripts give it the same shift.", "At our DFT code's k-points, r²SCAN's band gap with the coupling is 2.69 eV and its least direct gap 2.73 eV, against 2.67 and 2.70 eV in our DFT code.", "It gives: band gap, 3.55 eV; excess of the least direct gap over the band gap, 0.04 eV; refractive index at 589 nm, 1.79; birefringence at 589 nm, 0.014; electronic permittivity by independent particles, 3.05; Abbe number, 24.6; long-wave birefringence by independent particles, 0.014.", "Above the gap VASP's k-mesh is too coarse for these to count: photon energy at which absorption reaches 1 per μm, 4.10 eV; height of the onset of absorption above the band gap, 0.55 eV; spread of the onset of absorption between polarisations, 0.02 eV; absorption coefficient at 589 nm, 0.00 per μm; limiting solar efficiency of a film 500 nm thick, 0.0%.", "The gap in HSE06, which sets the shift, wasn't repeated, and nor was the spectrum above the gap, for which VASP's k-mesh is too coarse."]}], "notes_on_the_results": {"notes": ["Every transition is moved up by 0.86 eV, which without the coupling would make the least direct gap 3.88 eV, as in HSE06. The coupling narrows r²SCAN's least direct gap by 0.32 eV, to 2.70 eV, which the shift makes 3.57 eV. It narrows r²SCAN's band gap by 0.35 eV, and the same change turns the 3.88 eV in HSE06 into 3.53 eV.", "Direct absorption that is under 1 per μm, but can still matter in a thick piece, begins at the least direct gap of 3.57 eV.", "The polarisations' onsets lie close together: their spread, from where one reaches 1 per μm to where all do, is 0.02 eV.", "Up to 11 eV, the mean ε₂, smoothed by 0.1 eV, has peaks of 4.7 at 6.2 eV and 2.7 at 10.4 eV.", "Without the coupling, by the same functional and shift, absorption would reach 1 per μm at 4.40 eV, which is 0.52 eV above its band gap of 3.88 eV; the index at 589 nm would be 1.78; the Abbe number would be 25.0; a film's efficiency would be 0.0%."]}, "run_times": {"this_property": ["Our DFT code, r²SCAN single point (10 atoms, 4×4×4 k-mesh): 4 s on 4 vCPUs (AMD EPYC).", "Our DFT code, HSE06 single point with band energies (10 atoms, 36 k-points, bands at 2 k-points): 8 s on 16 vCPUs (Intel Xeon).", "Our DFT code, r²SCAN+SOC single point with band energies (10 atoms, 4×4×4 k-mesh, with a search for the band edges over many further k-points): 7 s on 16 vCPUs (Intel Xeon).", "Our DFT code, r²SCAN+SOC single point with independent-particle optics (10 atoms, 80 k-points, 10,000-point k-mesh for the optics, 138 bands): 5.7 min on 16 vCPUs (AMD EPYC).", "Our DFT code, r²SCAN single point with independent-particle optics (10 atoms, 80 k-points, 10,000-point k-mesh for the optics, 69 bands): 48 s on 16 vCPUs (AMD EPYC).", "Our DFT code, r²SCAN single point with independent-particle optics (10 atoms, 5×5×5 k-mesh, 69 bands, k·p interpolation between the k-points): 22 s on 4 vCPUs (AMD EPYC).", "Together these used 1.8 vCPU-hours."]}}